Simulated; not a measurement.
{"formula": "LiTlOs2O8", "space_group": "C2/m", "property": "magnetic ordering temperature, exchange couplings and magnons", "method": {"name": "r²SCAN linear response, with a classical Monte Carlo", "program": "The DFT code and UppASD 6.0.2"}, "notes": ["These values belong to the calculated collinear order, which may well not be the real one, and another order would have others.", "The spins are turned slightly, with all the electrons free to relax, and the energy is mapped on E = −Σ J e·e over pairs of unit vectors, so a positive J favours parallel spins.", "The Curie–Weiss temperature is much rougher than an ordering temperature, and can have the wrong sign where couplings compete.", "A coupling's neighbours are the number of such pairs that an atom of its first site has, on average.", "An element's sites are numbered as they come in the structure.", "The values leave out spin–orbit coupling.", "The remaining notes are on the crystal's structure and ground state.", "Without a U, r²SCAN can turn an insulating oxide or halide with moments into a metal.", "r²SCAN can give a metal moments that are too large, or that the real one lacks, and can choose the wrong order."], "caution": "Some of these results are doubtful; see the notes after them.", "values": {"curie_temperature_K": 8.9, "mean_field_temperature_K": 11, "curie_weiss_temperature_K": 11, "model_keeps_the_order": true, "magnon_bandwidth_meV": 12, "spin_wave_stiffness_meV_Å2": 33, "exchange_stiffness_pJ_per_m": 0.13, "mean_spins_with_what_they_induce_μB": {"Os": 1.0}, "chief_couplings": [{"pair": "Os–Os", "distance_Å": 3.99, "neighbours": 1, "J_meV": 0.06}, {"pair": "Os–Os", "distance_Å": 4.81, "neighbours": 1, "J_meV": 0.19}, {"pair": "Os–Os", "distance_Å": 4.85, "neighbours": 2, "J_meV": 0.27}, {"pair": "Os–Os", "distance_Å": 5.14, "neighbours": 4, "J_meV": 0.42}, {"pair": "Os–Os", "distance_Å": 5.96, "neighbours": 2, "J_meV": -0.33}, {"pair": "Os–Os", "distance_Å": 6.09, "neighbours": 2, "J_meV": 0.25}, {"pair": "Os–Os", "distance_Å": 7.66, "neighbours": 2, "J_meV": 0.33}]}, "structure": {"cell": {"a": 8.377, "b": 5.961, "c": 7.909, "beta": 95.55}, "sites": [["Li", "2a", 0, 0, 0], ["Tl", "2c", 0, 0, 0.5], ["Os", "4i", 0.385, 0, 0.2094], ["O", "4i", 0.2441, 0, 0.0347], ["O", "4i", 0.3252, 0, 0.4144], ["O", "8j", 0.0092, 0.2486, 0.8027]], "relaxed_in": "r²SCAN", "starting_structure": "a calculated one from the Alexandria database"}, "ground_state": {"method": "r²SCAN", "program": "dft", "energy_above_hull_meV_per_atom": 47, "magnetic_order": "ferromagnetic", "kind_of_order_is_decided_in_this_method": false}, "notes_on_the_results": {"notes": ["An oxide or a halide without a gap is often a false metal, whose couplings can be far from the real crystal's.", "In this calculation it is a metal. The moments on O1 (0.11 μB), O2 (0.12 μB) and O3 (0.12 μB) count as induced, and not as spins. Induced moments are by Hirshfeld's partitioning.", "All of one atom's couplings add up to: Os +2.96 meV. The model fades them out between 12 and 24 Å, and each sum is of the faded ones, though the chief couplings are given whole.", "In the model this order is stable against every small turn, so no spiral, canting or other order lies lower.", "Moments this small change their size as they turn, which the model leaves out, so the temperatures may be wrong by a factor of two or more.", "The magnons are from linear spin-wave theory without anisotropy. Their stiffness is the geometric mean of three principal values that run from 29 to 37 meV Å². The higher magnons would be broadened by the electrons' spin flips. The model holds these small moments at a fixed size, so its magnons may be far off.", "The response is on a k-mesh of 500 points, with a smearing of 0.1 eV. The DFT code warned that this smearing is too wide for a gap on that mesh, so the couplings may be far from those at 0 K.", "A metal's distant couplings converge slowly. In our test on 142 metals of up to 16 atoms, by the force theorem, a k-mesh 1.5 times as fine, with the couplings faded out by 36 Å, changed the mean-field temperature by a median 1%. It changed those stiffnesses and magnon speeds that we would give as values by a median 3%, and one in ten by over 14%, and it reversed the order's stability against small turns in 9 of the metals.", "The remaining notes are on the crystal's structure and ground state.", "The magnetic order is undecided, since the lowest states are too close to rank with confidence."]}, "run_times": {"this_property": ["r²SCAN single point (12 atoms, 96 k-points, spin-polarised, light settings): 14 s on 4 vCPUs (Intel Xeon).", "r²SCAN single point with exchange couplings (12 atoms, 500 k-points, spin-polarised): 11 min on 8 vCPUs (Intel Xeon).", "UppASD, classical Heisenberg Monte Carlo temperature scan with the model's ground state and spin waves (2 spins and 582 couplings per cell, supercells of some thousands of spins): 1.8 min on 2 vCPUs (AMD EPYC).", "Together these used 96 vCPU-minutes."]}}